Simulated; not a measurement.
{"material": "ScNi₂ on AlGaN₂(000-1)", "family": "contacts to nitride semiconductors", "design": {"semiconductor": "AlGaN2", "face": "(000-1)", "contact": "ScNi2"}, "name": "ScNi₂ on AlGaN₂(000-1)", "semiconductor": "AlGaN2", "semiconductor_face": "(000-1)", "contact": "ScNi2", "contact_structure": "relaxed from COD 1522484", "contact_space_group": "Fd-3m", "spin": "none, so any magnetic order is left out", "terminating_element": null, "segregated_element": null, "method": "Periodic cells of alternating semiconductor and contact, each with two interfaces and its own orientation of the contact, which takes the strain. The learned potential PET-MAD chose each cell's endings and arrangement. Our DFT code then relaxed all but the semiconductor's middle in r²SCAN (PAW, 480 eV). A barrier joins r²SCAN's Fermi level to the bulk's HSE06 band edges through the electrostatic potential in that middle, with spin–orbit coupling in the valence edge. It is the named face's, and the interface energy is the mean of that face's and the opposite one's. The interface energy is against the bulk semiconductor and the strained contact, whose strain energy is the learned potential's, at the chemical potentials given, which are in the middle of any range that is left free, and against the pure element for any added atoms. That with no reservoir has each cell at the potentials that favour it least, of those that the two crystals allow with the difference between the two mixed elements held as given. A relaxation has settled once its forces are under 0.12 eV/Å and the next step promises under 0.03 eV, or once they are under 0.35 eV/Å and two steps have gained under 0.03 eV.", "check_against_measurements": {"summary": "This method failed its comparison with measurements on such contacts. Against published electron barriers of 13 contacts on GaN and AlN, it was 1.16 eV off (root mean square), though studies of n-type and p-type layers differ by more than that among themselves. Within one study, the difference between two contacts was 1.00 eV off, which is worse than the 0.42 eV of predicting none. AlGaN₂, BN, most compounds and interface energies are unchecked. That comparison came before the search was made to favour stoichiometric faces, and a rerun of most of its cases was still worse than predicting none. The calculated gaps of GaN and AlN are 3.15 and 5.61 eV, against a measured 3.43 (Liu et al., MRS Proceedings) and 6.02 (Physical Review B 82, 075208, 2010). So these values are this method's, and aren't known to be a real contact's.", "properties": {}}, "notes": ["across this face the ordered alloy is a stack of pure planes, and each face is tried with only three of its four endings, so which parent compound's layer the contact meets, and a surplus of up to a plane, needn't be a preference", "on this polar face the barrier is rough, as the potential's slope in the semiconductor's middle is followed in a straight line to the face", "every interface is clean and at 0 K; the search lets the outer 3 to 4 Å of each crystal mix, which for a reactive metal can take up most or all of the contact, as that may be only 11 Å thick", "the search is short and can miss the lowest arrangement, and the barriers have no image lowering or band bending", "the k-mesh is shifted to leave out the zone's centre, so states at a band's very edge aren't sampled; a negative barrier means that the Fermi level lies in the band, and its size is rough", "VASP supplied the band edges' small steps from the k-mesh to the true extrema, and the spin–orbit shift", "the two mixed elements' chemical potentials differ as the energies of formation of AlN and GaN do, or as nearly as the contact allows", "in choosing the cells, any more or less N than a stoichiometric face has was priced at whichever end of the semiconductor's range of chemical potentials favours it least", "AlGaN₂ is an ordered crystal, which stands for the alloy with equal parts", "the search could add or remove outer atoms, so the element that meets the contact needn't be the one that usually ends this face"], "caution": "Some of these results are doubtful; see the notes after them.", "electron_barrier_eV": 1.4, "hole_barrier_eV": 2.78, "hse06_band_gap_eV": 4.18, "interface_energy_J_per_m2": 0.83, "interface_energy_with_no_reservoir_J_per_m2": 1.7, "values_are": "means over the cells", "cells_without_a_result": 0, "barrier_standard_error_eV": 0.39, "barrier_standard_error_is": "from these cells' scatter", "chemical_potentials_against_the_elements_eV": {"Al": -2.6, "Ga": -0.65, "N": -0.65, "Sc": -0.75, "Ni": -0.38}, "cells": [{"contact_face": "(111)", "contact_strains_percent": [-0.8, -0.8], "area_angstrom2": 60.0, "formula": "Al28Ga29N61Ni38Sc24", "electron_barrier_eV": 1.01, "hole_barrier_eV": 3.18, "interface_energy_J_per_m2": 0.83, "rough_electron_barrier_at_the_opposite_face_eV": 0.88, "depth_of_the_deepest_atom_whose_bonding_differs_from_the_bulks_angstrom": 5.3, "k_mesh": [4, 4, 1], "largest_force_eV_per_angstrom": 0.179, "relaxation_settled": true, "thickest_mixed_layer_angstrom": 2.2, "contact_atoms": 62, "contact_atoms_over_3.6_angstrom_from_the_semiconductors": 35, "structure_from_the_learned_potential": {"lattice_angstrom": [[6.291, 5.448, 0.0], [-7.864, 2.724, 0.0], [4.957, 1.292, 36.108]], "species": ["Ni", "Ni", "Ni", "Ni", "Ni", "Ni", "Ni", "Ni", "Ni", "Sc", "Sc", "Ni", "Ni", "Ni", "Sc", "Ga", "Sc", "N", "N", "N", "N", "Sc", "Sc", "Sc", "Ga", "N", "N", "N", "N", "N", "N", "Ga", "N", "Ga", "Ga", "Ga", "Ga", "Ga", "Al", "Al", "Al", "Al", "Al", "Al", "Al", "N", "N", "N", "N", "N", "N", "N", "Ga", "Ga", "Ga", "Ga", "Ga", "Ga", "Ga", "N", "N", "N", "N", "N", "N", "N", "Al", "Al", "Al", "Al", "Al", "Al", "Al", "N", "N", "N", "N", "N", "N", "N", "Ga", "Ga", "Ga", "Ga", "Ga", "Ga", "Ga", "N", "N", "N", "N", "N", "N", "N", "Al", "Al", "Al", "Al", "Al", "Al", "Al", "N", "N", "N", "N", "N", "N", "N", "Ga", "Ga", "Ga", "Ga", "Ga", "Ga", "Ga", "N", "N", "N", "N", "N", "N", "N", "Al", "Al", "Al", "Al", "Al", "Al", "Al", "N", "N", "N", "N", "N", "N", "N", "Sc", "Sc", "Ni", "Ni", "Sc", "Sc", "Sc", "N", "Ni", "Ni", "Ni", "Ni", "Ni", "Ni", "Ni", "Ni", "Ni", "Sc", "Sc", "Sc", "Ni", "Ni", "Ni", "Sc", "Sc", "Sc", "Ni", "Ni", "Ni", "Ni", "Ni", "Ni", "Ni", "Ni", "Ni", "Sc", "Sc", "Sc", "Ni", "Ni", "Ni", "Sc", "Sc", "Sc"], "cartesian_positions_angstrom": [[-5.699, 4.448, -13.951], [0.57, 3.569, -13.709], [1.315, 5.85, -13.899], [-2.506, 0.877, -13.971], [-3.306, 4.878, -13.955], [-0.982, 5.383, -13.805], [-2.479, 7.235, -13.964], [-4.133, 2.636, -13.867], [-0.197, 1.324, -13.763], [-6.452, 2.306, -12.305], [-1.803, 3.366, -11.476], [0.3, 5.073, -11.776], [-4.31, 4.093, -12.035], [-1.399, 0.159, -11.962], [2.101, 3.369, -11.099], [-2.711, 5.985, -11.884], [2.571, 6.455, -11.696], [-5.943, 4.065, -11.041], [-0.014, 3.679, -10.134], [0.793, 6.652, -10.576], [-2.151, 1.44, -10.383], [-0.0, 1.402, -10.349], [-0.822, 5.859, -9.676], [-4.859, 2.978, -9.726], [-1.901, 1.013, -8.457], [0.01, -0.068, -8.885], [1.5, 2.691, -7.287], [-0.153, 5.501, -7.428], [-4.814, 2.792, -7.429], [3.166, 5.419, -7.4], [-1.561, 2.655, -7.39], [3.119, 3.523, -8.309], [-3.151, 5.598, -7.225], [-1.763, 6.899, -7.316], [1.542, 6.339, -7.512], [0.003, 3.58, -8.096], [-6.686, 3.517, -7.439], [-2.911, 3.906, -8.178], [-4.691, 2.772, -5.434], [-3.184, 5.436, -5.354], [-1.57, 2.695, -5.47], [-0.054, 5.41, -5.403], [0.027, 0.007, -5.211], [1.569, 2.774, -5.389], [3.212, 5.421, -5.448], [-6.244, 3.669, -4.804], [3.135, 3.651, -4.814], [-3.132, 3.616, -4.856], [-1.582, 6.318, -4.776], [-1.572, 0.91, -4.816], [-0.024, 3.629, -4.847], [1.57, 6.348, -4.999], [-6.291, 3.632, -2.846], [3.145, 3.632, -2.846], [-3.145, 3.632, -2.846], [-1.573, 6.356, -2.846], [-1.573, 0.908, -2.846], [0.0, 3.632, -2.846], [1.573, 6.356, -2.846], [-4.718, 2.724, -2.178], [-3.145, 5.448, -2.178], [-1.573, 2.724, -2.178], [0.0, 5.448, -2.178], [0.0, 0.0, -2.178], [1.573, 2.724, -2.178], [3.145, 5.448, -2.178], [-4.718, 2.724, -0.286], [-3.145, 5.448, -0.286], [-1.573, 2.724, -0.286], [0.0, 5.448, -0.286], [0.0, 0.0, -0.286], [1.573, 2.724, -0.286], [3.145, 5.448, -0.286], [-6.291, 3.632, 0.286], [3.145, 3.632, 0.286], [-3.145, 3.632, 0.286], [-1.573, 6.356, 0.286], [-1.573, 0.908, 0.286], [0.0, 3.632, 0.286], [1.573, 6.356, 0.286], [-6.291, 3.632, 2.252], [3.145, 3.632, 2.252], [-3.145, 3.632, 2.252], [-1.573, 6.356, 2.252], [-1.573, 0.908, 2.252], [0.0, 3.632, 2.252], [1.573, 6.356, 2.252], [-4.718, 2.724, 2.919], [-3.145, 5.448, 2.919], [-1.573, 2.724, 2.919], [0.0, 5.448, 2.919], [0.0, 0.0, 2.919], [1.573, 2.724, 2.919], [3.145, 5.448, 2.919], [-4.719, 2.726, 4.8], [-3.143, 5.448, 4.802], [-1.57, 2.723, 4.801], [0.002, 5.449, 4.8], [0.001, -0.001, 4.8], [1.573, 2.726, 4.804], [3.145, 5.449, 4.802], [-6.294, 3.631, 5.396], [3.148, 3.632, 5.394], [-3.143, 3.63, 5.392], [-1.569, 6.355, 5.4], [-1.572, 0.905, 5.398], [-0.002, 3.635, 5.399], [1.57, 6.36, 5.398], [-3.138, 3.628, 7.329], [-1.559, 6.355, 7.341], [-1.58, 0.9, 7.338], [-0.004, 3.637, 7.341], [1.566, 6.376, 7.338], [3.146, 3.636, 7.334], [-6.297, 3.629, 7.338], [-3.132, 5.448, 8.016], [-1.57, 2.716, 8.036], [3.123, 5.454, 8.023], [1.569, 2.723, 8.01], [-1.579, 8.162, 8.049], [-4.715, 2.748, 8.036], [0.008, 5.452, 8.065], [-3.14, 5.416, 9.862], [-1.54, 2.656, 9.899], [1.585, 2.72, 9.862], [3.067, 5.456, 9.882], [6.244, 5.468, 9.911], [-4.693, 2.793, 9.905], [0.087, 5.433, 9.931], [-1.648, 0.851, 10.522], [3.15, 3.628, 10.501], [-3.064, 3.63, 10.574], [0.015, 3.597, 10.587], [-6.315, 3.643, 10.59], [1.569, 6.467, 10.602], [-1.563, 6.316, 10.682], [-0.133, 7.372, 12.146], [-1.346, 4.381, 12.173], [-3.976, 4.136, 12.306], [-1.022, 0.985, 12.372], [4.329, 4.115, 12.254], [-3.433, 1.618, 12.524], [1.23, 2.456, 12.636], [0.346, 5.405, 13.126], [1.932, 4.87, 14.068], [-5.171, 3.452, 14.254], [0.329, 0.359, 14.271], [-1.186, 2.201, 14.352], [3.415, 2.976, 14.27], [-2.829, 3.934, 14.398], [4.243, 5.43, 14.392], [-0.392, 4.398, 14.516], [0.38, 6.664, 14.508], [-3.614, 1.696, 15.74], [-2.054, 6.247, 15.507], [1.116, 2.587, 15.756], [3.155, 4.392, 16.24], [-1.531, 3.512, 16.367], [-6.247, 2.645, 16.333], [-4.111, 4.441, 16.829], [-0.996, 0.76, 16.848], [0.532, 5.343, 16.884], [2.921, 5.781, 18.244], [-1.809, 4.892, 18.335], [1.342, 1.248, 18.31], [4.482, 3.975, 18.268], [-0.232, 3.061, 18.314], [-4.948, 2.164, 18.315], [2.128, 3.519, 18.279], [-2.59, 2.605, 18.301], [-1.017, 7.156, 18.324], [-4.206, 4.421, 19.787], [-0.978, 0.741, 19.838], [0.576, 5.383, 19.811], [-3.587, 1.664, 20.242], [-2.123, 6.286, 20.313], [1.069, 2.604, 20.258], [3.204, 4.423, 21.019], [-1.539, 3.519, 20.776], [-6.246, 2.602, 21.205]]}, "structure_relaxed_in_r2scan": {"lattice_angstrom": [[6.291, 5.448, 0.0], [-7.864, 2.724, 0.0], [4.89, 1.233, 36.063]], "species": ["Ni", "Ni", "Ni", "Ni", "Ni", "Ni", "Ni", "Ni", "Ni", "Sc", "Sc", "Ni", "Ni", "Ni", "Sc", "Ga", "Sc", "N", "N", "N", "N", "Sc", "Sc", "Sc", "Ga", "N", "N", "N", "N", "N", "N", "Ga", "N", "Ga", "Ga", "Ga", "Ga", "Ga", "Al", "Al", "Al", "Al", "Al", "Al", "Al", "N", "N", "N", "N", "N", "N", "N", "Ga", "Ga", "Ga", "Ga", "Ga", "Ga", "Ga", "N", "N", "N", "N", "N", "N", "N", "Al", "Al", "Al", "Al", "Al", "Al", "Al", "N", "N", "N", "N", "N", "N", "N", "Ga", "Ga", "Ga", "Ga", "Ga", "Ga", "Ga", "N", "N", "N", "N", "N", "N", "N", "Al", "Al", "Al", "Al", "Al", "Al", "Al", "N", "N", "N", "N", "N", "N", "N", "Ga", "Ga", "Ga", "Ga", "Ga", "Ga", "Ga", "N", "N", "N", "N", "N", "N", "N", "Al", "Al", "Al", "Al", "Al", "Al", "Al", "N", "N", "N", "N", "N", "N", "N", "Sc", "Sc", "Ni", "Ni", "Sc", "Sc", "Sc", "N", "Ni", "Ni", "Ni", "Ni", "Ni", "Ni", "Ni", "Ni", "Ni", "Sc", "Sc", "Sc", "Ni", "Ni", "Ni", "Sc", "Sc", "Sc", "Ni", "Ni", "Ni", "Ni", "Ni", "Ni", "Ni", "Ni", "Ni", "Sc", "Sc", "Sc", "Ni", "Ni", "Ni", "Sc", "Sc", "Sc"], "cartesian_positions_angstrom": [[-5.664, 4.466, -13.936], [0.625, 3.603, -13.676], [1.36, 5.87, -13.818], [-2.458, 0.922, -13.902], [-3.263, 4.876, -13.91], [-0.93, 5.415, -13.742], [-2.436, 7.274, -13.895], [-4.098, 2.641, -13.862], [-0.141, 1.358, -13.739], [-6.42, 2.347, -12.305], [-1.668, 3.315, -11.575], [0.32, 5.114, -11.678], [-4.258, 4.045, -12.011], [-1.387, 0.183, -11.897], [2.12, 3.327, -11.108], [-2.714, 6.001, -11.866], [2.573, 6.436, -11.588], [-5.916, 4.009, -10.988], [0.054, 3.63, -10.127], [1.027, 6.582, -10.061], [-2.118, 1.508, -10.333], [0.03, 1.37, -10.293], [-0.886, 5.937, -9.679], [-4.608, 3.128, -9.725], [-1.899, 1.018, -8.423], [-0.042, -0.057, -8.799], [1.491, 2.687, -7.264], [-0.16, 5.5, -7.399], [-4.804, 2.773, -7.422], [3.081, 5.444, -7.435], [-1.525, 2.649, -7.341], [3.122, 3.526, -8.299], [-3.151, 5.652, -7.171], [-1.72, 6.886, -7.275], [1.481, 6.335, -8.029], [0.014, 3.585, -8.124], [-6.611, 3.525, -7.508], [-2.794, 3.968, -8.102], [-4.689, 2.722, -5.478], [-3.191, 5.446, -5.332], [-1.558, 2.699, -5.456], [-0.008, 5.429, -5.43], [0.032, 0.008, -5.187], [1.565, 2.766, -5.388], [3.153, 5.443, -5.499], [-6.241, 3.66, -4.786], [3.124, 3.662, -4.798], [-3.138, 3.613, -4.838], [-1.568, 6.319, -4.751], [-1.578, 0.898, -4.814], [-0.016, 3.637, -4.819], [1.57, 6.352, -4.878], [-6.291, 3.632, -2.846], [3.145, 3.632, -2.846], [-3.145, 3.632, -2.846], [-1.573, 6.356, -2.846], [-1.573, 0.908, -2.846], [0.0, 3.632, -2.846], [1.573, 6.356, -2.846], [-4.718, 2.724, -2.178], [-3.145, 5.448, -2.178], [-1.573, 2.724, -2.178], [0.0, 5.448, -2.178], [0.0, 0.0, -2.178], [1.573, 2.724, -2.178], [3.145, 5.448, -2.178], [-4.718, 2.724, -0.286], [-3.145, 5.448, -0.286], [-1.573, 2.724, -0.286], [0.0, 5.448, -0.286], [0.0, 0.0, -0.286], [1.573, 2.724, -0.286], [3.145, 5.448, -0.286], [-6.291, 3.632, 0.286], [3.145, 3.632, 0.286], [-3.145, 3.632, 0.286], [-1.573, 6.356, 0.286], [-1.573, 0.908, 0.286], [0.0, 3.632, 0.286], [1.573, 6.356, 0.286], [-6.291, 3.632, 2.252], [3.145, 3.632, 2.252], [-3.145, 3.632, 2.252], [-1.573, 6.356, 2.252], [-1.573, 0.908, 2.252], [0.0, 3.632, 2.252], [1.573, 6.356, 2.252], [-4.718, 2.724, 2.919], [-3.145, 5.448, 2.919], [-1.573, 2.724, 2.919], [0.0, 5.448, 2.919], [0.0, 0.0, 2.919], [1.573, 2.724, 2.919], [3.145, 5.448, 2.919], [-4.72, 2.726, 4.811], [-3.143, 5.449, 4.813], [-1.571, 2.724, 4.813], [0.002, 5.45, 4.81], [0.001, -0.001, 4.813], [1.573, 2.725, 4.816], [3.144, 5.45, 4.814], [-6.292, 3.631, 5.387], [3.149, 3.633, 5.383], [-3.144, 3.631, 5.383], [-1.567, 6.355, 5.39], [-1.571, 0.907, 5.386], [-0.0, 3.637, 5.387], [1.57, 6.362, 5.388], [-3.14, 3.628, 7.342], [-1.556, 6.352, 7.352], [-1.577, 0.9, 7.35], [-0.002, 3.64, 7.35], [1.567, 6.378, 7.352], [3.15, 3.637, 7.346], [-6.294, 3.627, 7.352], [-3.13, 5.448, 7.994], [-1.569, 2.719, 8.002], [3.126, 5.455, 7.994], [1.572, 2.724, 7.98], [-1.576, 8.161, 8.018], [-4.714, 2.746, 8.025], [0.012, 5.451, 8.042], [-3.128, 5.421, 9.872], [-1.548, 2.659, 9.894], [1.584, 2.727, 9.858], [3.079, 5.456, 9.887], [6.244, 5.462, 9.912], [-4.696, 2.79, 9.934], [0.078, 5.43, 9.942], [-1.632, 0.862, 10.448], [3.155, 3.631, 10.445], [-3.074, 3.636, 10.523], [0.014, 3.596, 10.529], [-6.324, 3.648, 10.528], [1.574, 6.454, 10.571], [-1.555, 6.317, 10.612], [-0.188, 7.345, 12.162], [-1.339, 4.31, 12.196], [-3.927, 4.094, 12.317], [-1.079, 0.934, 12.343], [4.274, 4.038, 12.292], [-3.518, 1.539, 12.594], [1.219, 2.322, 12.631], [0.301, 5.416, 13.124], [1.898, 4.806, 14.037], [-5.188, 3.41, 14.24], [0.295, 0.333, 14.269], [-1.239, 2.17, 14.324], [3.392, 2.933, 14.286], [-2.855, 3.909, 14.424], [4.216, 5.394, 14.397], [-0.402, 4.365, 14.515], [0.377, 6.636, 14.52], [-3.642, 1.644, 15.773], [-2.077, 6.22, 15.533], [1.089, 2.566, 15.758], [3.108, 4.356, 16.242], [-1.535, 3.455, 16.361], [-6.252, 2.623, 16.333], [-4.13, 4.401, 16.829], [-1.021, 0.732, 16.847], [0.506, 5.313, 16.897], [2.913, 5.738, 18.264], [-1.826, 4.858, 18.328], [1.316, 1.215, 18.298], [4.47, 3.934, 18.25], [-0.238, 3.028, 18.308], [-4.965, 2.127, 18.311], [2.116, 3.48, 18.294], [-2.607, 2.569, 18.298], [-1.033, 7.119, 18.31], [-4.246, 4.374, 19.778], [-0.984, 0.708, 19.823], [0.57, 5.356, 19.795], [-3.598, 1.644, 20.256], [-2.157, 6.25, 20.306], [1.038, 2.546, 20.271], [3.183, 4.4, 20.991], [-1.568, 3.484, 20.736], [-6.255, 2.573, 21.217]]}}, {"contact_face": "(111)", "contact_strains_percent": [-0.8, -0.8], "area_angstrom2": 60.0, "formula": "Al27Ga28N59Ni39Sc25", "electron_barrier_eV": 1.79, "hole_barrier_eV": 2.39, "interface_energy_J_per_m2": 0.84, "rough_electron_barrier_at_the_opposite_face_eV": 0.43, "depth_of_the_deepest_atom_whose_bonding_differs_from_the_bulks_angstrom": 5.3, "k_mesh": [4, 4, 1], "largest_force_eV_per_angstrom": 0.684, "relaxation_settled": false, "thickest_mixed_layer_angstrom": 1.1, "contact_atoms": 64, "contact_atoms_over_3.6_angstrom_from_the_semiconductors": 42, "structure_from_the_learned_potential": {"lattice_angstrom": [[6.291, 5.448, 0.0], [-7.864, 2.724, 0.0], [3.916, 0.772, 35.933]], "species": ["Ni", "Ni", "Ni", "Ni", "Ni", "Ni", "Ni", "Ni", "Ni", "Sc", "Sc", "Sc", "Ni", "Ni", "Ni", "N", "Sc", "Sc", "N", "Sc", "N", "Sc", "Ga", "N", "Ga", "N", "Ga", "N", "N", "Ga", "N", "N", "N", "Ga", "Ga", "Ga", "Al", "Al", "Al", "Al", "Al", "Al", "Al", "N", "N", "N", "N", "N", "N", "N", "Ga", "Ga", "Ga", "Ga", "Ga", "Ga", "Ga", "N", "N", "N", "N", "N", "N", "N", "Al", "Al", "Al", "Al", "Al", "Al", "Al", "N", "N", "N", "N", "N", "N", "N", "Ga", "Ga", "Ga", "Ga", "Ga", "Ga", "Ga", "N", "N", "N", "N", "N", "N", "N", "Al", "Al", "Al", "Al", "Al", "Al", "Al", "N", "N", "N", "N", "N", "N", "N", "Ga", "Ga", "Ga", "Ga", "Ga", "Ga", "Ga", "N", "N", "N", "N", "N", "N", "N", "Al", "Al", "Al", "Al", "Al", "Al", "Sc", "N", "N", "N", "N", "N", "N", "N", "Sc", "Sc", "Ni", "Ni", "Ni", "Sc", "Sc", "Sc", "Ni", "Ni", "Ni", "Ni", "Ni", "Ni", "Ni", "Ni", "Ni", "Sc", "Sc", "Sc", "Ni", "Ni", "Ni", "Sc", "Sc", "Sc", "Ni", "Ni", "Ni", "Ni", "Ni", "Ni", "Ni", "Ni", "Ni", "Sc", "Sc", "Sc", "Ni", "Ni", "Ni", "Sc", "Sc", "Sc"], "cartesian_positions_angstrom": [[-1.54, 5.053, -13.66], [-2.314, 2.813, -13.425], [0.097, 3.311, -13.466], [-3.059, 0.54, -13.453], [-7.05, 1.94, -13.73], [1.63, 1.498, -13.618], [4.816, 4.216, -13.397], [2.49, 3.734, -13.383], [-4.669, 2.362, -13.47], [-0.77, 1.108, -12.036], [-3.384, 4.982, -11.719], [0.146, 5.754, -11.726], [-1.19, 3.678, -11.504], [-6.249, 2.863, -11.792], [3.578, 4.642, -11.127], [-1.615, 5.226, -10.464], [1.461, 3.178, -10.904], [-3.478, 1.655, -10.864], [1.714, 5.249, -10.403], [5.946, 4.506, -10.104], [-1.658, 0.747, -10.143], [-1.281, 4.206, -8.596], [-5.592, 3.327, -9.797], [-4.232, 2.294, -9.02], [1.604, 5.865, -8.506], [2.036, 2.356, -9.062], [-1.726, 0.934, -8.154], [-0.008, 0.241, -7.386], [0.048, 5.434, -7.438], [3.523, 3.581, -8.636], [-1.822, 2.654, -7.326], [-2.996, 5.348, -7.495], [3.134, 5.215, -7.487], [1.218, 1.882, -7.444], [-3.777, 3.19, -7.429], [-1.465, 6.558, -7.289], [-4.719, 2.74, -5.263], [-3.195, 5.407, -5.487], [-1.594, 2.719, -5.442], [0.097, 5.387, -5.482], [-0.027, 0.121, -5.376], [1.559, 2.71, -5.249], [3.143, 5.401, -5.544], [-6.309, 3.597, -4.735], [3.157, 3.62, -4.856], [-3.11, 3.666, -4.767], [-1.557, 6.381, -5.09], [-1.617, 0.906, -4.848], [-0.024, 3.636, -4.813], [1.596, 6.328, -4.862], [-6.291, 3.632, -2.846], [3.145, 3.632, -2.846], [-3.145, 3.632, -2.846], [-1.573, 6.356, -2.846], [-1.573, 0.908, -2.846], [0.0, 3.632, -2.846], [1.573, 6.356, -2.846], [-4.718, 2.724, -2.178], [-3.145, 5.448, -2.178], [-1.573, 2.724, -2.178], [0.0, 5.448, -2.178], [0.0, 0.0, -2.178], [1.573, 2.724, -2.178], [3.145, 5.448, -2.178], [-4.718, 2.724, -0.286], [-3.145, 5.448, -0.286], [-1.573, 2.724, -0.286], [0.0, 5.448, -0.286], [0.0, 0.0, -0.286], [1.573, 2.724, -0.286], [3.145, 5.448, -0.286], [-6.291, 3.632, 0.286], [3.145, 3.632, 0.286], [-3.145, 3.632, 0.286], [-1.573, 6.356, 0.286], [-1.573, 0.908, 0.286], [0.0, 3.632, 0.286], [1.573, 6.356, 0.286], [-6.291, 3.632, 2.252], [3.145, 3.632, 2.252], [-3.145, 3.632, 2.252], [-1.573, 6.356, 2.252], [-1.573, 0.908, 2.252], [0.0, 3.632, 2.252], [1.573, 6.356, 2.252], [-4.718, 2.724, 2.919], [-3.145, 5.448, 2.919], [-1.573, 2.724, 2.919], [0.0, 5.448, 2.919], [0.0, 0.0, 2.919], [1.573, 2.724, 2.919], [3.145, 5.448, 2.919], [-4.714, 2.722, 4.802], [-3.145, 5.447, 4.802], [-1.57, 2.723, 4.81], [0.003, 5.444, 4.806], [-0.005, 0.002, 4.819], [1.576, 2.728, 4.802], [3.145, 5.454, 4.81], [-6.279, 3.638, 5.372], [3.147, 3.634, 5.391], [-3.146, 3.632, 5.392], [-1.573, 6.343, 5.38], [-1.585, 0.914, 5.399], [0.004, 3.629, 5.403], [1.568, 6.358, 5.404], [-6.274, 3.638, 7.306], [-3.142, 3.636, 7.335], [3.146, 3.639, 7.335], [-1.563, 6.343, 7.325], [-0.003, 3.632, 7.36], [1.565, 6.347, 7.361], [-1.592, 0.92, 7.367], [-7.848, 2.726, 7.903], [-3.152, 5.452, 8.029], [1.585, 2.713, 8.038], [-4.715, 2.734, 8.041], [-1.585, 2.75, 8.046], [3.126, 5.431, 8.046], [-0.004, 5.444, 8.052], [-3.105, 5.452, 9.888], [1.595, 2.76, 9.9], [-4.664, 2.697, 9.904], [3.104, 5.445, 9.946], [-1.58, 2.774, 9.947], [0.009, 5.407, 9.952], [-7.792, 2.724, 9.965], [-1.676, 0.972, 10.419], [1.538, 6.369, 10.53], [0.044, 3.602, 10.53], [3.176, 3.612, 10.622], [-3.166, 3.667, 10.629], [-1.565, 6.198, 10.596], [-6.087, 3.735, 10.722], [-4.664, 4.571, 12.116], [-1.594, 0.929, 12.45], [2.988, 4.35, 12.552], [-2.447, 3.424, 12.555], [-6.812, 3.188, 12.584], [1.617, 6.759, 12.627], [0.328, 3.362, 12.636], [-1.922, 6.23, 12.659], [1.332, 4.985, 14.415], [-1.056, 4.556, 14.413], [-0.229, 6.849, 14.446], [2.869, 3.184, 14.577], [-0.221, 0.445, 14.581], [3.638, 5.454, 14.577], [-1.808, 2.332, 14.575], [-3.381, 4.144, 14.58], [-5.714, 3.635, 14.594], [-2.622, 6.384, 15.822], [-4.16, 1.847, 15.808], [0.546, 2.719, 15.816], [0.007, 5.436, 16.415], [-1.556, 0.938, 16.527], [-4.685, 4.58, 16.547], [2.63, 4.561, 16.99], [-6.793, 2.736, 16.998], [-2.072, 3.656, 16.994], [1.061, 6.367, 18.383], [-0.496, 1.828, 18.502], [-3.638, 5.478, 18.518], [0.286, 4.097, 18.466], [5.005, 5.016, 18.472], [-4.433, 3.194, 18.474], [-1.286, 5.92, 18.438], [-2.871, 1.38, 18.491], [1.856, 2.289, 18.495], [2.642, 4.579, 19.944], [-6.786, 2.709, 19.976], [-2.051, 3.617, 19.942], [-2.539, 6.445, 20.46], [-4.294, 1.795, 20.402], [0.573, 2.723, 20.488], [0.002, 5.429, 21.094], [-1.49, 0.903, 21.095], [-4.688, 4.573, 20.926]]}, "structure_relaxed_in_r2scan": {"lattice_angstrom": [[6.291, 5.448, 0.0], [-7.864, 2.724, 0.0], [4.035, 0.42, 35.648]], "species": ["Ni", "Ni", "Ni", "Ni", "Ni", "Ni", "Ni", "Ni", "Ni", "Sc", "Sc", "Sc", "Ni", "Ni", "Ni", "N", "Sc", "Sc", "N", "Sc", "N", "Sc", "Ga", "N", "Ga", "N", "Ga", "N", "N", "Ga", "N", "N", "N", "Ga", "Ga", "Ga", "Al", "Al", "Al", "Al", "Al", "Al", "Al", "N", "N", "N", "N", "N", "N", "N", "Ga", "Ga", "Ga", "Ga", "Ga", "Ga", "Ga", "N", "N", "N", "N", "N", "N", "N", "Al", "Al", "Al", "Al", "Al", "Al", "Al", "N", "N", "N", "N", "N", "N", "N", "Ga", "Ga", "Ga", "Ga", "Ga", "Ga", "Ga", "N", "N", "N", "N", "N", "N", "N", "Al", "Al", "Al", "Al", "Al", "Al", "Al", "N", "N", "N", "N", "N", "N", "N", "Ga", "Ga", "Ga", "Ga", "Ga", "Ga", "Ga", "N", "N", "N", "N", "N", "N", "N", "Al", "Al", "Al", "Al", "Al", "Al", "Sc", "N", "N", "N", "N", "N", "N", "N", "Sc", "Sc", "Ni", "Ni", "Ni", "Sc", "Sc", "Sc", "Ni", "Ni", "Ni", "Ni", "Ni", "Ni", "Ni", "Ni", "Ni", "Sc", "Sc", "Sc", "Ni", "Ni", "Ni", "Sc", "Sc", "Sc", "Ni", "Ni", "Ni", "Ni", "Ni", "Ni", "Ni", "Ni", "Ni", "Sc", "Sc", "Sc", "Ni", "Ni", "Ni", "Sc", "Sc", "Sc"], "cartesian_positions_angstrom": [[-1.685, 5.496, -13.294], [-2.481, 3.225, -13.198], [-0.075, 3.694, -13.307], [-3.27, 0.924, -13.128], [-7.206, 2.324, -13.257], [1.485, 1.848, -13.346], [4.622, 4.582, -13.063], [2.302, 4.145, -13.243], [-4.79, 2.737, -13.257], [-0.99, 1.652, -11.845], [-3.497, 5.109, -11.483], [0.428, 5.89, -11.629], [-1.246, 4.071, -11.249], [-6.077, 3.222, -11.453], [3.312, 4.911, -10.904], [-1.587, 5.572, -9.853], [1.543, 3.089, -11.001], [-3.641, 1.944, -10.493], [1.546, 5.567, -9.92], [5.881, 4.757, -10.62], [-1.777, 0.962, -10.026], [-0.137, 4.279, -8.934], [-5.746, 3.578, -9.33], [-4.456, 2.681, -8.173], [1.616, 6.23, -8.058], [1.547, 2.736, -8.858], [-1.69, 0.918, -8.118], [-0.043, 0.107, -7.397], [-0.002, 5.582, -7.265], [3.299, 3.755, -8.616], [-1.38, 2.746, -7.388], [-3.223, 5.5, -7.35], [3.147, 5.362, -7.346], [0.715, 2.037, -7.318], [-2.925, 3.746, -7.96], [-1.592, 6.402, -7.948], [-4.695, 2.701, -5.23], [-3.183, 5.469, -5.45], [-1.518, 2.725, -5.455], [-0.013, 5.461, -5.417], [-0.008, -0.009, -5.454], [1.536, 2.703, -5.229], [3.161, 5.401, -5.466], [-6.266, 3.558, -4.774], [3.131, 3.611, -4.799], [-3.128, 3.626, -4.887], [-1.6, 6.358, -4.848], [-1.571, 0.908, -4.85], [-0.028, 3.677, -4.762], [1.6, 6.344, -4.846], [-6.291, 3.632, -2.846], [3.145, 3.632, -2.846], [-3.145, 3.632, -2.846], [-1.573, 6.356, -2.846], [-1.573, 0.908, -2.846], [0.0, 3.632, -2.846], [1.573, 6.356, -2.846], [-4.718, 2.724, -2.178], [-3.145, 5.448, -2.178], [-1.573, 2.724, -2.178], [0.0, 5.448, -2.178], [0.0, 0.0, -2.178], [1.573, 2.724, -2.178], [3.145, 5.448, -2.178], [-4.718, 2.724, -0.286], [-3.145, 5.448, -0.286], [-1.573, 2.724, -0.286], [0.0, 5.448, -0.286], [0.0, 0.0, -0.286], [1.573, 2.724, -0.286], [3.145, 5.448, -0.286], [-6.291, 3.632, 0.286], [3.145, 3.632, 0.286], [-3.145, 3.632, 0.286], [-1.573, 6.356, 0.286], [-1.573, 0.908, 0.286], [0.0, 3.632, 0.286], [1.573, 6.356, 0.286], [-6.291, 3.632, 2.252], [3.145, 3.632, 2.252], [-3.145, 3.632, 2.252], [-1.573, 6.356, 2.252], [-1.573, 0.908, 2.252], [0.0, 3.632, 2.252], [1.573, 6.356, 2.252], [-4.718, 2.724, 2.919], [-3.145, 5.448, 2.919], [-1.573, 2.724, 2.919], [0.0, 5.448, 2.919], [0.0, 0.0, 2.919], [1.573, 2.724, 2.919], [3.145, 5.448, 2.919], [-4.715, 2.719, 4.812], [-3.146, 5.447, 4.812], [-1.571, 2.723, 4.82], [0.001, 5.444, 4.816], [-0.006, 0.001, 4.83], [1.575, 2.728, 4.813], [3.144, 5.454, 4.821], [-6.28, 3.636, 5.364], [3.146, 3.635, 5.382], [-3.146, 3.632, 5.384], [-1.573, 6.345, 5.374], [-1.582, 0.915, 5.394], [0.004, 3.63, 5.395], [1.568, 6.356, 5.396], [-6.276, 3.634, 7.32], [-3.14, 3.634, 7.346], [3.146, 3.639, 7.346], [-1.564, 6.343, 7.34], [-0.001, 3.631, 7.369], [1.563, 6.346, 7.372], [-1.589, 0.919, 7.388], [-7.848, 2.722, 7.905], [-3.15, 5.451, 8.009], [1.584, 2.712, 8.014], [-4.714, 2.73, 8.017], [-1.579, 2.748, 8.034], [3.127, 5.434, 8.031], [-0.006, 5.442, 8.04], [-3.122, 5.442, 9.893], [1.605, 2.756, 9.9], [-4.663, 2.702, 9.903], [3.09, 5.44, 9.956], [-1.584, 2.775, 9.963], [0.003, 5.394, 9.968], [-7.792, 2.718, 10.002], [-1.685, 0.968, 10.401], [1.522, 6.374, 10.502], [0.051, 3.588, 10.508], [3.174, 3.618, 10.561], [-3.163, 3.66, 10.575], [-1.578, 6.184, 10.582], [-6.081, 3.735, 10.668], [-4.674, 4.552, 12.152], [-1.641, 0.916, 12.446], [2.998, 4.32, 12.505], [-2.486, 3.4, 12.525], [-6.825, 3.208, 12.531], [1.57, 6.74, 12.618], [0.316, 3.324, 12.625], [-1.939, 6.204, 12.656], [1.321, 4.965, 14.399], [-1.061, 4.539, 14.422], [-0.25, 6.841, 14.447], [2.867, 3.175, 14.545], [-0.231, 0.466, 14.552], [3.641, 5.415, 14.568], [-1.84, 2.317, 14.558], [-3.398, 4.108, 14.568], [-5.75, 3.63, 14.569], [-2.618, 6.355, 15.81], [-4.192, 1.824, 15.799], [0.532, 2.746, 15.825], [0.017, 5.441, 16.419], [-1.583, 0.933, 16.51], [-4.714, 4.563, 16.501], [2.64, 4.558, 16.989], [-6.825, 2.734, 16.971], [-2.091, 3.633, 16.982], [1.046, 6.371, 18.43], [-0.516, 1.83, 18.47], [-3.66, 5.466, 18.457], [0.276, 4.09, 18.459], [4.984, 5.004, 18.439], [-4.456, 3.185, 18.442], [-1.302, 5.91, 18.413], [-2.89, 1.382, 18.498], [1.835, 2.279, 18.45], [2.607, 4.587, 19.941], [-6.813, 2.714, 19.93], [-2.073, 3.633, 19.922], [-2.576, 6.403, 20.403], [-4.271, 1.873, 20.46], [0.563, 2.698, 20.459], [-0.018, 5.452, 21.032], [-1.547, 0.928, 20.975], [-4.71, 4.554, 20.864]]}}], "notes_on_the_results": {"notes": ["in cells 1 and 2 one or more of the contact's atoms have at least four N neighbours, as in their nitride, which the mixed layer's thickness can miss; the barrier is that of this reacted interface", "the relaxation of cell 2 stopped before it had settled, so those values aren't a fully relaxed interface's", "in 1 of its 2 cells the two crystals have mixed, so the interface isn't abrupt: the barrier there is that of the mixed layer found, and not of the contact's own crystal and face, and the interface energy includes the heat of that reaction, as far as this thin cell and short search let it go", "the search could add or remove atoms at the chemical potentials given, as if from a reservoir, and the interface energy includes what that gained; had the two crystals been their only source, with pure elements left over or the alloy's proportions shifted, the same cells would give 1.70 J/m², or less if those elements reacted in turn"]}, "run_times": ["structure search with the learned potential PET-MAD, 2 runs (178 to 180 atoms): 983 to 1,152 s each on 16 vCPUs (AMD EPYC).", "r²SCAN relaxation in our DFT code, 2 runs (178 to 180 atoms): 465 to 766 s each on 16 vCPUs (AMD EPYC).", "r²SCAN single point in our DFT code (180 atoms): 2,377 s on 16 vCPUs (AMD EPYC).", "r²SCAN single point in our DFT code (178 atoms): 259 s on 16 vCPUs (AMD EPYC)."]}